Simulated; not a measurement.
{"material": "amorphous AlSmO₃ on InGaAs₂", "family": "amorphous insulators on silicon, germanium and other cubic channels", "design": {"channel": "InGaAs2", "host": "Sm", "guest": "Al", "share": 0.5, "nitrogen": 0}, "what": "one periodic stack of amorphous AlSmO₃ and InGaAs₂(001), with two interfaces", "formula": "Al30Ga24In24Sm30As40O102", "method": "A stack is periodic, with two abrupt interfaces on InGaAs₂(001), and has no native oxide, interlayer, hydrogen or fixed charge. Both of the channel's faces end in Ga and In. The insulator has just enough extra anions to take the electrons of the faces' cut bonds. The channel is an unstrained, ordered cell of eight atoms, and not a random alloy. The insulator was melted and quenched between the faces by the learned potential PET-MAD, with every mass set to 25 u, under restraints that keep the channel whole, its back bonds free of anions, the anions apart and the film unpolarised. Then r²SCAN relaxed it for up to about eight steps at one k-point, with the channel's inner planes held, and lined up the two sides by the potentials at their atoms. The insulator's edges are medians over 6 cells of the glass alone, which PET-MAD quenched and r²SCAN relaxed. They are from PBE0 with 1/ε∞ of exact exchange, in one snapshot of PET-MAD's zero-point and 300 K vibrations. The channel's edges are HSE06's at r²SCAN's lattice, with the valence edge raised as spin–orbit coupling raises r²SCAN's. The code is our DFT code, but for the channel's lattice and spin–orbit shift and the glass's ε∞, which are VASP's.", "check_against_measurements": {"summary": "This method failed its check, against internal photoemission from one group on 12 channels and photoemission from seven groups on silicon. Between channels, a change in the insulator's conduction edge over the channel's valence edge was 0.68 eV off (root mean square), where 0.5 was allowed and predicting no change gives 0.70. A change of insulator was 0.69 eV off for electrons, against 0.64, and 0.87 for holes, against 0.92. Without silica, both were about twice as far off as predicting no change. Against internal photoemission, the conduction edges of insulators other than silica lay 0.5 eV too low on silicon, on average, and 0.5 eV too high on germanium. Barriers for holes were 0.7 eV too high on average, and Al₂O₃'s and HfO₂'s on silicon 0.9 to 2.3 eV too high. Nine of the alloy channels weren't compared, SiGe among them. The channel's gap, which the barrier for electrons subtracts, is unchecked, as are the density, the permittivity and the bonds.", "properties": {}}, "known_limit": "Where our DFT code holds a lanthanide's 4f shell in the core, it uses pslibrary's PAW files with an added f projector. That projector was set by agreement with VASP, so a repeat in VASP isn't wholly independent.", "caveats": ["The potential feels no long-range field, and it sets where the ions near the interface end up, and so the interface's dipole. Melting eight pairs again in r²SCAN moved their mean barriers by up to 0.7 eV, and the standard errors leave that out.", "A stack has a gap if r²SCAN gives it over 0.3 eV at its one k-point. The others are averaged in, and the mean is unsound if they are the majority.", "The learned potential treated Sm as Y. DFT has Sm with its 4f shell in the core, so the edges leave out any 4f levels.", "By our own rule, a cell is partly crystallised if its cations' strongest Bragg peak is over half a perfect crystal's. Glassy ones have 0.15 to 0.4 of it, and some lie between.", "The hybrid's gaps of these glasses can miss those of real films by about 2 eV either way. Silica's is 9.9 eV against a measured 8.9 (Afanas'ev and Stesmans, 2000)."], "against_photoemission": "This very pair wasn't compared. In the check's Al₂O₃ on InGaAs₂, the insulator's conduction edge over the channel's valence edge is 0.27 eV below one group's measured value, and the barrier for holes is 1.33 eV above what follows from that group's gap of the insulator. This design may miss by another amount.", "this_stack": {"electron_barrier_ev": 2.706, "hole_barrier_ev": 3.001, "r2scan_gap_at_one_k_point_ev": 1.573}, "mean_of_all_stacks": {"electron_barrier_ev": 2.776, "hole_barrier_ev": 2.931, "percent_with_a_gap": 100.0}, "partly_crystallised": false, "strongest_bragg_peak_of_the_cations": 0.202, "mean_atom_of_the_channel_faces": {"bonds_to_insulator_anions": 2.062, "bonds_to_insulator_cations": 0.125, "bonds_along_the_face": 0.0, "share_with_under_four_bonds": 0.0}, "largest_force_left_ev_angstrom": 0.051, "quench_ps": 13.8, "structure_from_learned_potential": {"lattice_angstrom": [[11.782, 0.0, 0.0], [0.0, 11.782, 0.0], [0.0, 0.0, 32.768]], "sites_fractional": [["Ga", 0.9682, 0.9794, 0.4475], ["In", 0.2538, 0.2842, 0.4586], ["Ga", 0.9898, 0.4727, 0.4525], ["In", 0.2962, 0.7855, 0.4544], ["Ga", 0.4975, 0.0111, 0.4389], ["In", 0.744, 0.286, 0.4533], ["Ga", 0.4721, 0.4976, 0.45], ["In", 0.7479, 0.7755, 0.4463], ["As", 0.1123, 0.3696, 0.4042], ["As", 0.3715, 0.1443, 0.4074], ["As", 0.1172, 0.8717, 0.4099], ["As", 0.3863, 0.6384, 0.4038], ["As", 0.6033, 0.3847, 0.4049], ["As", 0.872, 0.1334, 0.408], ["As", 0.6152, 0.8831, 0.3965], ["As", 0.881, 0.6231, 0.4106], ["Ga", 0.997, 0.2459, 0.3604], ["In", 0.2455, 0.001, 0.3617], ["Ga", 0.0018, 0.7465, 0.3625], ["In", 0.2495, 0.5025, 0.3614], ["Ga", 0.4986, 0.2516, 0.3597], ["In", 0.7567, 0.0081, 0.3576], ["Ga", 0.5018, 0.7505, 0.3571], ["In", 0.7506, 0.5043, 0.3608], ["As", 0.1151, 0.125, 0.3146], ["As", 0.385, 0.375, 0.3146], ["As", 0.1151, 0.625, 0.3146], ["As", 0.385, 0.875, 0.3146], ["As", 0.6151, 0.125, 0.3146], ["As", 0.885, 0.375, 0.3146], ["As", 0.6151, 0.625, 0.3146], ["As", 0.885, 0.875, 0.3146], ["Ga", 0.0, 0.0, 0.2697], ["In", 0.25, 0.25, 0.2697], ["Ga", 0.0, 0.5, 0.2697], ["In", 0.25, 0.75, 0.2697], ["Ga", 0.5, 0.0, 0.2697], ["In", 0.75, 0.25, 0.2697], ["Ga", 0.5, 0.5, 0.2697], ["In", 0.75, 0.75, 0.2697], ["As", 0.1151, 0.375, 0.2247], ["As", 0.385, 0.125, 0.2247], ["As", 0.1151, 0.875, 0.2247], ["As", 0.385, 0.625, 0.2247], ["As", 0.6151, 0.375, 0.2247], ["As", 0.885, 0.125, 0.2247], ["As", 0.6151, 0.875, 0.2247], ["As", 0.885, 0.625, 0.2247], ["Ga", 0.0, 0.25, 0.1798], ["In", 0.25, 0.0, 0.1798], ["Ga", 0.0, 0.75, 0.1798], ["In", 0.25, 0.5, 0.1798], ["Ga", 0.5, 0.25, 0.1798], ["In", 0.75, 0.0, 0.1798], ["Ga", 0.5, 0.75, 0.1798], ["In", 0.75, 0.5, 0.1798], ["As", 0.1151, 0.125, 0.1348], ["As", 0.385, 0.375, 0.1348], ["As", 0.1151, 0.625, 0.1348], ["As", 0.385, 0.875, 0.1348], ["As", 0.6151, 0.125, 0.1348], ["As", 0.885, 0.375, 0.1348], ["As", 0.6151, 0.625, 0.1348], ["As", 0.885, 0.875, 0.1348], ["Ga", 0.0073, 0.9985, 0.0884], ["In", 0.2553, 0.2414, 0.0899], ["Ga", 0.0045, 0.496, 0.0934], ["In", 0.2521, 0.749, 0.0881], ["Ga", 0.5024, 0.001, 0.0913], ["In", 0.7526, 0.2444, 0.0869], ["Ga", 0.5114, 0.4954, 0.0901], ["In", 0.7524, 0.745, 0.0909], ["As", 0.1134, 0.3706, 0.047], ["As", 0.3912, 0.1181, 0.044], ["As", 0.1215, 0.8759, 0.0403], ["As", 0.4033, 0.6326, 0.0445], ["As", 0.6081, 0.3639, 0.0444], ["As", 0.899, 0.1198, 0.04], ["As", 0.6275, 0.8848, 0.0471], ["As", 0.8912, 0.6151, 0.0501], ["Ga", 0.9825, 0.2816, 0.9967], ["In", 0.2717, 0.9909, 0.9949], ["Ga", 0.9998, 0.7365, 0.0039], ["In", 0.2893, 0.4651, 0.0149], ["Ga", 0.5017, 0.2188, 0.9902], ["In", 0.8003, 0.9529, 0.0003], ["Ga", 0.5004, 0.7854, 0.0015], ["In", 0.7642, 0.4786, 0.0089], ["Al", 0.5579, 0.8996, 0.5059], ["O", 0.3764, 0.3206, 0.5513], ["Sm", 0.1463, 0.3269, 0.6831], ["Sm", 0.1739, 0.0098, 0.825], ["O", 0.3242, 0.3132, 0.8996], ["Al", 0.6237, 0.5187, 0.9184], ["Sm", 0.4354, 0.8223, 0.6491], ["O", 0.0615, 0.9266, 0.6588], ["Sm", 0.6719, 0.6166, 0.6943], ["Al", 0.4302, 0.8408, 0.8351], ["O", 0.2525, 0.7075, 0.9137], ["Al", 0.581, 0.1335, 0.7469], ["Al", 0.8014, 0.0007, 0.9045], ["O", 0.6892, 0.5235, 0.5655], ["Al", 0.0135, 0.5843, 0.8596], ["O", 0.0478, 0.1191, 0.7595], ["O", 0.4134, 0.0035, 0.6034], ["O", 0.2779, 0.1353, 0.862], ["O", 0.2819, 0.0255, 0.6903], ["O", 0.9592, 0.3113, 0.5761], ["Al", 0.3552, 0.9566, 0.7328], ["O", 0.6339, 0.6351, 0.8841], ["O", 0.1027, 0.2714, 0.8683], ["O", 0.8565, 0.2846, 0.769], ["Sm", 0.8556, 0.9356, 0.5425], ["O", 0.0407, 0.8879, 0.7985], ["Al", 0.5601, 0.9792, 0.5848], ["O", 0.0381, 0.4509, 0.6439], ["Sm", 0.1769, 0.7509, 0.7901], ["Al", 0.549, 0.8051, 0.749], ["O", 0.247, 0.7044, 0.5052], ["O", 0.6058, 0.8967, 0.6262], ["O", 0.4363, 0.5654, 0.5712], ["O", 0.2199, 0.5765, 0.7671], ["Sm", 0.4326, 0.2026, 0.6022], ["O", 0.2372, 0.3568, 0.8091], ["O", 0.1681, 0.244, 0.5134], ["O", 0.6327, 0.7734, 0.4944], ["O", 0.5288, 0.4757, 0.6902], ["O", 0.6661, 0.9518, 0.5454], ["Sm", 0.0939, 0.9596, 0.7252], ["Al", 0.9223, 0.9499, 0.8234], ["Sm", 0.1712, 0.0388, 0.6243], ["Al", 0.0293, 0.4407, 0.5891], ["O", 0.4071, 0.89, 0.9723], ["O", 0.6141, 0.1531, 0.799], ["Sm", 0.2892, 0.5328, 0.5315], ["O", 0.1209, 0.9346, 0.8887], ["Sm", 0.8848, 0.1676, 0.7137], ["Sm", 0.0058, 0.2419, 0.8038], ["O", 0.9915, 0.0797, 0.8416], ["Al", 0.1652, 0.5955, 0.934], ["Al", 0.0309, 0.3641, 0.9025], ["Sm", 0.9758, 0.2286, 0.5166], ["O", 0.0874, 0.5046, 0.8986], ["Al", 0.9174, 0.8955, 0.6599], ["O", 0.0725, 0.3772, 0.7475], ["O", 0.896, 0.3518, 0.8799], ["O", 0.3016, 0.6822, 0.6524], ["O", 0.2791, 0.8498, 0.8416], ["Sm", 0.0617, 0.6784, 0.5306], ["O", 0.2407, 0.2112, 0.608], ["O", 0.073, 0.6486, 0.9685], ["O", 0.3427, 0.4308, 0.4727], ["O", 0.0653, 0.6849, 0.6459], ["O", 0.6791, 0.837, 0.7287], ["O", 0.6402, 0.1659, 0.9713], ["Al", 0.3733, 0.4133, 0.9349], ["Al", 0.7405, 0.8343, 0.6219], ["Al", 0.7695, 0.9478, 0.7372], ["O", 0.0304, 0.1742, 0.6652], ["Sm", 0.5596, 0.3958, 0.5461], ["Sm", 0.6489, 0.9991, 0.8292], ["O", 0.7153, 0.5661, 0.9569], ["O", 0.5334, 0.3649, 0.6135], ["O", 0.2433, 0.9955, 0.5409], ["O", 0.5909, 0.0417, 0.4847], ["O", 0.1678, 0.4195, 0.5695], ["Al", 0.1894, 0.7219, 0.6181], ["O", 0.513, 0.4367, 0.7939], ["O", 0.8776, 0.8021, 0.9778], ["O", 0.4412, 0.6942, 0.8415], ["O", 0.844, 0.9534, 0.6153], ["Al", 0.9585, 0.5791, 0.6572], ["O", 0.4485, 0.0712, 0.7387], ["O", 0.4034, 0.344, 0.9809], ["Al", 0.1499, 0.4567, 0.7851], ["O", 0.4762, 0.513, 0.9223], ["O", 0.0283, 0.858, 0.5408], ["Sm", 0.4097, 0.4097, 0.7363], ["O", 0.8194, 0.1213, 0.5399], ["O", 0.8181, 0.7843, 0.6638], ["Sm", 0.7584, 0.2455, 0.9289], ["Al", 0.6664, 0.1196, 0.5271], ["Sm", 0.0605, 0.1049, 0.9088], ["O", 0.0258, 0.5012, 0.814], ["O", 0.5448, 0.6757, 0.648], ["O", 0.8979, 0.3564, 0.4752], ["O", 0.0941, 0.7066, 0.853], ["O", 0.5755, 0.7588, 0.9525], ["O", 0.4745, 0.8583, 0.5519], ["Sm", 0.9004, 0.4766, 0.7565], ["O", 0.4336, 0.8405, 0.7163], ["Sm", 0.764, 0.7272, 0.9264], ["O", 0.5813, 0.1283, 0.5724], ["Al", 0.3755, 0.1498, 0.699], ["Al", 0.2312, 0.2884, 0.5603], ["O", 0.4811, 0.185, 0.6648], ["Sm", 0.5809, 0.5901, 0.8155], ["O", 0.2615, 0.4971, 0.9526], ["Sm", 0.4491, 0.7009, 0.9082], ["O", 0.8587, 0.8916, 0.4744], ["Al", 0.099, 0.9892, 0.5347], ["O", 0.2977, 0.2615, 0.717], ["O", 0.6566, 0.2634, 0.5083], ["O", 0.8751, 0.5946, 0.8799], ["Sm", 0.6692, 0.34, 0.7824], ["Sm", 0.6249, 0.3188, 0.6695], ["O", 0.9451, 0.5629, 0.5744], ["Al", 0.321, 0.1609, 0.9147], ["O", 0.8122, 0.5635, 0.6436], ["O", 0.4461, 0.1361, 0.939], ["O", 0.9778, 0.5797, 0.7109], ["O", 0.5607, 0.2763, 0.7326], ["O", 0.6868, 0.0851, 0.8872], ["O", 0.0744, 0.5318, 0.4925], ["O", 0.7288, 0.9213, 0.9413], ["O", 0.2563, 0.855, 0.6069], ["O", 0.1499, 0.7831, 0.7282], ["O", 0.5043, 0.903, 0.8766], ["O", 0.7575, 0.7373, 0.5806], ["Al", 0.1802, 0.8019, 0.8812], ["O", 0.5165, 0.8847, 0.7942], ["O", 0.8874, 0.0977, 0.9293], ["Sm", 0.5827, 0.6666, 0.5466], ["O", 0.2542, 0.945, 0.7703], ["O", 0.8974, 0.9682, 0.7091], ["O", 0.8036, 0.9634, 0.7901], ["O", 0.8474, 0.3439, 0.9785], ["O", 0.7918, 0.2317, 0.6608], ["O", 0.4294, 0.8987, 0.4719], ["O", 0.1826, 0.6388, 0.5754], ["O", 0.707, 0.0809, 0.7262], ["O", 0.0391, 0.0704, 0.576], ["O", 0.2187, 0.0965, 0.9461], ["Al", 0.3389, 0.9147, 0.5666], ["Al", 0.8028, 0.59, 0.5901], ["Sm", 0.5511, 0.9858, 0.935], ["O", 0.5685, 0.6605, 0.7553], ["Sm", 0.4234, 0.5308, 0.6382], ["Sm", 0.9, 0.1665, 0.6114], ["O", 0.025, 0.0519, 0.4935], ["O", 0.6873, 0.4017, 0.8959], ["O", 0.5399, 0.5344, 0.4984], ["O", 0.8376, 0.9051, 0.8664], ["Al", 0.8033, 0.465, 0.867], ["O", 0.736, 0.4626, 0.7286], ["Al", 0.2467, 0.2847, 0.8542], ["O", 0.2814, 0.4673, 0.6856], ["O", 0.7558, 0.4829, 0.8165], ["O", 0.0492, 0.2774, 0.9457], ["Sm", 0.1714, 0.6203, 0.6997]]}, "structure_after_r2scan": {"lattice_angstrom": [[11.782, 0.0, 0.0], [0.0, 11.782, 0.0], [0.0, 0.0, 32.768]], "sites_fractional": [["Ga", 0.9668, 0.9777, 0.4447], ["In", 0.2499, 0.2733, 0.4581], ["Ga", 0.9902, 0.4692, 0.4487], ["In", 0.2911, 0.7836, 0.4518], ["Ga", 0.4949, 0.0075, 0.4345], ["In", 0.7418, 0.2808, 0.449], ["Ga", 0.4702, 0.4916, 0.4462], ["In", 0.7447, 0.7741, 0.4429], ["As", 0.1125, 0.3628, 0.4025], ["As", 0.3698, 0.143, 0.4054], ["As", 0.1147, 0.869, 0.408], ["As", 0.3832, 0.6359, 0.4022], ["As", 0.6018, 0.3815, 0.402], ["As", 0.872, 0.1324, 0.4062], ["As", 0.6128, 0.8803, 0.3933], ["As", 0.8822, 0.6235, 0.4094], ["Ga", 0.9956, 0.2443, 0.3592], ["In", 0.2444, 0.9989, 0.3612], ["Ga", 0.0001, 0.7456, 0.3614], ["In", 0.2475, 0.4995, 0.3611], ["Ga", 0.4971, 0.2495, 0.3583], ["In", 0.7558, 0.0073, 0.3568], ["Ga", 0.4984, 0.747, 0.3561], ["In", 0.7504, 0.5032, 0.3604], ["As", 0.1151, 0.125, 0.3146], ["As", 0.385, 0.375, 0.3146], ["As", 0.1151, 0.625, 0.3146], ["As", 0.385, 0.875, 0.3146], ["As", 0.6151, 0.125, 0.3146], ["As", 0.885, 0.375, 0.3146], ["As", 0.6151, 0.625, 0.3146], ["As", 0.885, 0.875, 0.3146], ["Ga", 0.0, 0.0, 0.2697], ["In", 0.25, 0.25, 0.2697], ["Ga", 0.0, 0.5, 0.2697], ["In", 0.25, 0.75, 0.2697], ["Ga", 0.5, 0.0, 0.2697], ["In", 0.75, 0.25, 0.2697], ["Ga", 0.5, 0.5, 0.2697], ["In", 0.75, 0.75, 0.2697], ["As", 0.1151, 0.375, 0.2247], ["As", 0.385, 0.125, 0.2247], ["As", 0.1151, 0.875, 0.2247], ["As", 0.385, 0.625, 0.2247], ["As", 0.6151, 0.375, 0.2247], ["As", 0.885, 0.125, 0.2247], ["As", 0.6151, 0.875, 0.2247], ["As", 0.885, 0.625, 0.2247], ["Ga", 0.0, 0.25, 0.1798], ["In", 0.25, 0.0, 0.1798], ["Ga", 0.0, 0.75, 0.1798], ["In", 0.25, 0.5, 0.1798], ["Ga", 0.5, 0.25, 0.1798], ["In", 0.75, 0.0, 0.1798], ["Ga", 0.5, 0.75, 0.1798], ["In", 0.75, 0.5, 0.1798], ["As", 0.1151, 0.125, 0.1348], ["As", 0.385, 0.375, 0.1348], ["As", 0.1151, 0.625, 0.1348], ["As", 0.385, 0.875, 0.1348], ["As", 0.6151, 0.125, 0.1348], ["As", 0.885, 0.375, 0.1348], ["As", 0.6151, 0.625, 0.1348], ["As", 0.885, 0.875, 0.1348], ["Ga", 0.007, 0.998, 0.0891], ["In", 0.2544, 0.2414, 0.0901], ["Ga", 0.0031, 0.4975, 0.0936], ["In", 0.2521, 0.7486, 0.0889], ["Ga", 0.5026, 0.0009, 0.0915], ["In", 0.7515, 0.245, 0.0873], ["Ga", 0.5098, 0.4956, 0.0907], ["In", 0.7496, 0.7483, 0.0913], ["As", 0.1128, 0.3724, 0.0479], ["As", 0.3887, 0.1155, 0.0446], ["As", 0.1199, 0.8731, 0.0415], ["As", 0.4026, 0.6316, 0.0456], ["As", 0.6047, 0.3632, 0.0448], ["As", 0.9001, 0.1225, 0.0418], ["As", 0.63, 0.8905, 0.0469], ["As", 0.8864, 0.6161, 0.0513], ["Ga", 0.9805, 0.2848, 0.9988], ["In", 0.2707, 0.9838, 0.9965], ["Ga", 0.9988, 0.7333, 0.0057], ["In", 0.2861, 0.467, 0.0152], ["Ga", 0.4981, 0.2202, 0.9921], ["In", 0.8062, 0.9586, 0.0002], ["Ga", 0.5026, 0.7824, 0.0045], ["In", 0.761, 0.4803, 0.0097], ["Al", 0.5506, 0.8961, 0.5014], ["O", 0.3643, 0.3173, 0.5507], ["Sm", 0.1454, 0.3096, 0.6766], ["Sm", 0.1711, 0.0097, 0.8229], ["O", 0.32, 0.3148, 0.9005], ["Al", 0.6239, 0.5189, 0.9176], ["Sm", 0.4233, 0.822, 0.6479], ["O", 0.0551, 0.9061, 0.6588], ["Sm", 0.6685, 0.6173, 0.6933], ["Al", 0.4249, 0.8335, 0.8386], ["O", 0.2383, 0.7141, 0.9185], ["Al", 0.5758, 0.1217, 0.7482], ["Al", 0.8003, 0.9995, 0.9057], ["O", 0.6873, 0.5185, 0.5599], ["Al", 0.0169, 0.5802, 0.8591], ["O", 0.0594, 0.1073, 0.7632], ["O", 0.406, 0.9947, 0.6015], ["O", 0.2781, 0.1336, 0.8642], ["O", 0.2842, 0.0118, 0.6904], ["O", 0.9494, 0.3075, 0.5761], ["Al", 0.3545, 0.945, 0.7335], ["O", 0.6303, 0.6386, 0.8852], ["O", 0.1012, 0.2674, 0.8719], ["O", 0.8544, 0.275, 0.7697], ["Sm", 0.8515, 0.9228, 0.5406], ["O", 0.039, 0.8784, 0.8003], ["Al", 0.5511, 0.9726, 0.5806], ["O", 0.0265, 0.4512, 0.6439], ["Sm", 0.1957, 0.7296, 0.7926], ["Al", 0.5419, 0.7906, 0.7508], ["O", 0.2451, 0.701, 0.5025], ["O", 0.6005, 0.8915, 0.6217], ["O", 0.4318, 0.5561, 0.5675], ["O", 0.2406, 0.5502, 0.7647], ["Sm", 0.4272, 0.1975, 0.6032], ["O", 0.2176, 0.3345, 0.8079], ["O", 0.1633, 0.241, 0.5132], ["O", 0.6271, 0.7712, 0.4896], ["O", 0.5183, 0.4754, 0.6907], ["O", 0.6563, 0.9462, 0.5413], ["Sm", 0.0869, 0.9368, 0.7272], ["Al", 0.9206, 0.9395, 0.8249], ["Sm", 0.1592, 0.0292, 0.6239], ["Al", 0.0194, 0.4364, 0.5892], ["O", 0.4016, 0.8777, 0.9735], ["O", 0.61, 0.1378, 0.8002], ["Sm", 0.2826, 0.5207, 0.5271], ["O", 0.1079, 0.9306, 0.8889], ["Sm", 0.8809, 0.1534, 0.7147], ["Sm", 0.0061, 0.2383, 0.8066], ["O", 0.9784, 0.0741, 0.843], ["Al", 0.1583, 0.5953, 0.9359], ["Al", 0.0295, 0.3639, 0.9043], ["Sm", 0.9667, 0.2303, 0.5137], ["O", 0.0875, 0.5028, 0.8993], ["Al", 0.9103, 0.8783, 0.6597], ["O", 0.0696, 0.3857, 0.7416], ["O", 0.8981, 0.3534, 0.879], ["O", 0.285, 0.6779, 0.6522], ["O", 0.2773, 0.8538, 0.8458], ["Sm", 0.0561, 0.6723, 0.5267], ["O", 0.2278, 0.2133, 0.6104], ["O", 0.0618, 0.6338, 0.9715], ["O", 0.3451, 0.4168, 0.4679], ["O", 0.0475, 0.6809, 0.6418], ["O", 0.6756, 0.8157, 0.7311], ["O", 0.6371, 0.1605, 0.9751], ["Al", 0.3714, 0.4129, 0.9359], ["Al", 0.7327, 0.8258, 0.6196], ["Al", 0.7635, 0.9302, 0.7381], ["O", 0.0239, 0.15, 0.663], ["Sm", 0.5561, 0.3863, 0.5427], ["Sm", 0.6482, 0.982, 0.8318], ["O", 0.7182, 0.5595, 0.9559], ["O", 0.5326, 0.3589, 0.6128], ["O", 0.2411, 0.9967, 0.5376], ["O", 0.5874, 0.0367, 0.48], ["O", 0.1567, 0.414, 0.5701], ["Al", 0.1768, 0.7164, 0.6165], ["O", 0.5008, 0.4233, 0.799], ["O", 0.8862, 0.8102, 0.9785], ["O", 0.4201, 0.6862, 0.8444], ["O", 0.8398, 0.9411, 0.6151], ["Al", 0.9397, 0.5781, 0.6543], ["O", 0.4421, 0.0619, 0.7413], ["O", 0.3971, 0.3444, 0.9823], ["Al", 0.1487, 0.4457, 0.7825], ["O", 0.4779, 0.5069, 0.9227], ["O", 0.0315, 0.8574, 0.5344], ["Sm", 0.3971, 0.4101, 0.7379], ["O", 0.8121, 0.1123, 0.5378], ["O", 0.8052, 0.7711, 0.662], ["Sm", 0.7519, 0.2451, 0.9306], ["Al", 0.6611, 0.1103, 0.5232], ["Sm", 0.0586, 0.1016, 0.9114], ["O", 0.0339, 0.502, 0.8127], ["O", 0.5391, 0.6735, 0.6443], ["O", 0.8901, 0.361, 0.4705], ["O", 0.0981, 0.7014, 0.8538], ["O", 0.5789, 0.7552, 0.9564], ["O", 0.4645, 0.8578, 0.5472], ["Sm", 0.8892, 0.4734, 0.756], ["O", 0.433, 0.8305, 0.7168], ["Sm", 0.7697, 0.728, 0.9262], ["O", 0.5724, 0.1224, 0.5677], ["Al", 0.3727, 0.1398, 0.7009], ["Al", 0.2209, 0.2841, 0.5611], ["O", 0.4782, 0.1749, 0.6668], ["Sm", 0.5685, 0.5833, 0.8185], ["O", 0.2652, 0.5052, 0.9528], ["Sm", 0.4378, 0.7009, 0.9144], ["O", 0.8566, 0.8893, 0.4701], ["Al", 0.0973, 0.9906, 0.5303], ["O", 0.2916, 0.2509, 0.717], ["O", 0.6572, 0.2534, 0.5036], ["O", 0.8773, 0.5936, 0.8779], ["Sm", 0.6616, 0.3265, 0.7872], ["Sm", 0.625, 0.3197, 0.6727], ["O", 0.9382, 0.5552, 0.571], ["Al", 0.321, 0.1621, 0.9163], ["O", 0.7983, 0.5526, 0.6385], ["O", 0.4479, 0.144, 0.9398], ["O", 0.9455, 0.5865, 0.7077], ["O", 0.5536, 0.2651, 0.7352], ["O", 0.686, 0.0837, 0.8889], ["O", 0.0822, 0.5176, 0.4887], ["O", 0.7301, 0.9205, 0.9429], ["O", 0.2464, 0.8474, 0.6031], ["O", 0.1354, 0.7555, 0.732], ["O", 0.503, 0.8921, 0.8795], ["O", 0.7586, 0.734, 0.5771], ["Al", 0.1738, 0.8027, 0.8828], ["O", 0.5106, 0.8672, 0.7964], ["O", 0.882, 0.0933, 0.9338], ["Sm", 0.5744, 0.6649, 0.5441], ["O", 0.2551, 0.9195, 0.7701], ["O", 0.8887, 0.9491, 0.7088], ["O", 0.8044, 0.947, 0.7901], ["O", 0.8446, 0.3442, 0.9813], ["O", 0.7895, 0.2234, 0.6625], ["O", 0.4245, 0.8962, 0.4669], ["O", 0.1769, 0.6336, 0.5735], ["O", 0.6976, 0.0616, 0.727], ["O", 0.0316, 0.0634, 0.5721], ["O", 0.2232, 0.0915, 0.9479], ["Al", 0.3299, 0.9099, 0.5638], ["Al", 0.7966, 0.5839, 0.5859], ["Sm", 0.549, 0.9836, 0.9396], ["O", 0.5512, 0.6456, 0.7556], ["Sm", 0.4139, 0.5231, 0.6357], ["Sm", 0.8847, 0.1549, 0.6094], ["O", 0.0274, 0.054, 0.4886], ["O", 0.6854, 0.4039, 0.8926], ["O", 0.5332, 0.5303, 0.4946], ["O", 0.8317, 0.8996, 0.868], ["Al", 0.8045, 0.4654, 0.8658], ["O", 0.7245, 0.4434, 0.7259], ["Al", 0.2432, 0.2803, 0.8557], ["O", 0.2751, 0.453, 0.68], ["O", 0.7557, 0.4834, 0.8154], ["O", 0.0465, 0.282, 0.9483], ["Sm", 0.1513, 0.5969, 0.6974]]}, "definitions": "The barrier for holes is the channel's valence edge less the insulator's, and that for electrons is the insulator's conduction edge less the channel's. By our own rule, the glass's valence edge passes over one filled level for every 20 anions, which in oxides usually puts it 0.2 to 0.7 eV under the highest, and with nitrogen can put it further. Its conduction edge passes over up to as many empty levels that are spread over fewer than ten atoms.", "run_times": ["r²SCAN and HSE06 on the channel's crystal in our DFT code (8 atoms): 279 s on 16 vCPUs (AMD EPYC).", "melt, quench and vibrations of the glass with PET-MAD, 6 runs (105 atoms): 2,243 to 2,611 s each on 4 vCPUs (AMD EPYC).", "r²SCAN relaxation of the glass in our DFT code, 6 runs (105 atoms): 200 to 678 s each on 16 vCPUs (AMD EPYC, Intel Xeon).", "levels of the glass in our DFT code, once with HSE06 and twice with dielectric-dependent PBE0, 6 runs (105 atoms): 163 to 250 s each on 16 vCPUs (AMD EPYC).", "melt and quench of the insulator on the channel with PET-MAD, 10 runs (250 atoms): 831 to 1,536 s each on 16 vCPUs (AMD EPYC, Intel Xeon).", "r²SCAN relaxation of the stack in our DFT code, 10 runs (250 atoms): 314 to 713 s each on 16 vCPUs (AMD EPYC, Intel Xeon)."]}